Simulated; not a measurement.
{"formula": "C10H11BrO3", "space_group": "Cc", "property": "refractive index and optical absorption", "method": {"name": "r²SCAN+rVV10 by independent particles, moved to HSE06's gap, without excitons, local fields, phonons or spin–orbit coupling", "program": "dft", "known_error": "In our tests on three crystals of molecules or rare-gas atoms the refractive index was 6 to 9% too high, partly because their relaxed cells are denser than the measured ones."}, "notes": ["Local fields, which are strong in a molecule or a molecular ion, would lower the index most along its bonds, and can halve the birefringence, though they hardly changed a carbonate's.", "The onsets rest on HSE06's gap, which is too narrow in such crystals, and leave out excitons, which lower a real edge and so take back much of that error, or reverse it. In our two tests, that gap lay 0.3 and 0.4 eV above the measured edge of absorption.", "Coordinates of k are in the reciprocal axes of the conventional cell.", "The remaining notes are on the crystal's structure and ground state.", "In a crystal of molecules, the gap in r²SCAN+rVV10 was typically 35 to 45% narrower than by G₀W₀ in our tests."], "values": {"refractive_index_at_long_wavelengths": 1.74, "electronic_permittivity": 3.04, "refractive_index_at_589_nm": 1.78, "refractive_index_at_589_nm_by_polarisation": {"at 47° from a": 1.63, "along b": 1.84, "at 31° from c": 1.86}, "birefringence_at_long_wavelengths": 0.21, "birefringence_at_589_nm": 0.233, "abbe_number": 29, "onset_of_direct_absorption_at_1_per_μm_eV": 4.86, "onset_above_band_gap_eV": 0.02, "onset_of_direct_absorption_at_10_per_μm_eV": 4.9, "direct_absorption_at_589_nm_per_μm": 0, "efficiency_of_an_ideal_solar_cell_0.5_μm_thick_by_direct_absorption_percent": 0.0}, "structure": {"cell": {"a": 4.989, "b": 24.707, "c": 7.859, "beta": 105.74}, "sites": [["C", "4a", 0, 0.0836, 0], ["C", "4a", 0.0548, 0.2468, 0.5728], ["C", "4a", 0.0327, 0.1276, 0.1146], ["C", "4a", 0.135, 0.084, 0.8661], ["C", "4a", 0.1555, 0.3982, 0.9397], ["C", "4a", 0.1995, 0.1716, 0.095], ["C", "4a", 0.2532, 0.4129, 0.7802], ["C", "4a", 0.2976, 0.263, 0.1334], ["C", "4a", 0.3032, 0.1268, 0.8467], ["C", "4a", 0.3372, 0.1707, 0.9623], ["H", "4a", 0.0014, 0.3659, 0.9123], ["H", "4a", 0.112, 0.2107, 0.5109], ["H", "4a", 0.0768, 0.4201, 0.6649], ["H", "4a", 0.11, 0.0498, 0.7767], ["H", "4a", 0.1226, 0.2751, 0.0219], ["H", "4a", 0.2284, 0.2595, 0.683], ["H", "4a", 0.3281, 0.3885, 0.0539], ["H", "4a", 0.3331, 0.2936, 0.2368], ["H", "4a", 0.3847, 0.4491, 0.8066], ["H", "4a", 0.4143, 0.1267, 0.7459], ["H", "4a", 0.3679, 0.4501, 0.5117], ["O", "4a", 0.2223, 0.2143, 0.2087], ["O", "4a", 0.4128, 0.3677, 0.7502], ["O", "4a", 0.5037, 0.212, 0.9388], ["Br", "4a", 0.4719, 0.0385, 0.5062]], "relaxed_in": "r²SCAN+rVV10", "starting_structure": "a measured one from the Crystallography Open Database"}, "ground_state": {"method": "r²SCAN+rVV10", "program": "dft", "energy_above_hull_meV_per_atom": 249, "magnetic_order": "none"}, "notes_on_the_results": {"notes": ["Every transition is moved up by 0.95 eV, which makes the least direct gap 4.86 eV, as in HSE06. That is also its band gap, to within 0.02 eV.", "The transition across r²SCAN+rVV10's least direct gap, at a point near k = (0.31, 0.02, −0.04), is weak: its Kane energy 2|p|²/m is 0.06 eV, as a mean over polarisations. The first transition at that point whose mean Kane energy is 1 eV or more lies 0.54 eV higher. But absorption is strong just above that gap, so the transition across the least direct gap doesn't describe the edge.", "The polarisations' onsets lie close together: their spread, from where one reaches 1 per μm to where all do, is 0.02 eV.", "Up to 12 eV, the mean ε₂, smoothed by 0.1 eV, has peaks of 5.3 at 5.7 eV, 1.0 at 7.6 eV and 3.8 at 9.6 eV.", "The remaining notes are on the crystal's structure and ground state.", "Its volume ends 7% smaller than in the measured structure from which it began. The calculation leaves out thermal and zero-point expansion."]}, "run_times": {"this_property": ["HSE06 single point with band energies (50 atoms, 15 k-points, bands at 8 k-points): 33 s on 16 vCPUs (AMD EPYC).", "r²SCAN+rVV10 single point with independent-particle optics (50 atoms, 48 k-points, 12-point k-mesh for the optics, 193 bands, k·p interpolation between the k-points): 37 s on 16 vCPUs (AMD EPYC).", "r²SCAN+rVV10 single point with independent-particle optics (50 atoms, 48 k-points, 1 k-point for the optics, 74 empty bands): 33 s on 16 vCPUs (AMD EPYC).", "Together these used 27 vCPU-minutes."]}}